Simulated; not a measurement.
{"formula": "NiAl2Br8", "space_group": "C2/c", "property": "relaxed structure and formation energy", "method": {"name": "r²SCAN+U+rVV10 (U = 2.4 eV on Ni)", "program": "dft", "known_error": "On oxides and halides with a U in our tests, it missed measured formation enthalpies by 0.03 eV per atom and volumes by 2% on average. Its competing phases and elements may have used any of our builds. Put on one zero, their energies agreed within 0.13 meV per atom in nine of ten, but about one magnetic run in fifty ended in another state."}, "notes": ["A learned potential took the relaxation's first steps, and DFT finished it. No distortion of lower symmetry was looked for, except any that an order of spins or orbitals brings, so the crystal may be unstable against one.", "The hull is built from a list of measured and predicted phases of these elements, in the same method. Most of those were relaxed by a learned potential and then loosely by DFT, which in a few left the potential's cell as it was.", "The energies of the metals with a U, and of O₂, F₂ and Cl₂, each have a shift that is fitted to measured formation enthalpies.", "A label such as Br1 counts that element's sites, in the structure's order.", "The formation energy is relative to Ni's fitted energy, fcc Al and solid Br₂.", "Our list of phases has no other structure of this formula, so none was compared.", "In our tests on five chlorides and bromides, the gap in r²SCAN with a U was up to 1.5 eV too narrow.", "r²SCAN+U+rVV10 can choose the wrong magnetic order, or give one to a crystal that really has none."], "caution": "Some of these results are doubtful; see the notes after them.", "values": {"formation_energy_eV_per_atom": -1.078, "energy_above_hull_meV_per_atom": 10, "band_gap_eV": 2.59, "gap_is_direct": false, "least_direct_gap_eV": 2.63, "density_g_per_cm3": 3.89, "volume_Å3_per_atom": 29.2, "magnetic_order": "antiferromagnetic", "kind_of_order_is_decided_in_this_method": false, "net_moment_μB_per_formula_unit": 0.0, "dimensions_of_bonding": 1, "is_polar": false, "nearest_neighbours_Å": {"Al–Br": 2.26, "Ni–Br": 2.56}, "neighbours": {"Ni": "6 Br (2 at 2.56, 2 at 2.57 and 2 at 2.62 Å) [NiBr₆ octahedron, angles 86 to 94°]", "Al": "4 Br (1 at 2.26, 1 at 2.33 and 2 at 2.34 Å) [AlBr₄ tetrahedron, angles 99 to 113°]", "Br1": "1 Al at 2.34 Å and 1 Ni at 2.57 Å (Al–Br–Ni 85°)", "Br2": "1 Al at 2.33 Å and 1 Ni at 2.62 Å (Al–Br–Ni 122°)", "Br3": "1 Al at 2.34 Å and 1 Ni at 2.56 Å (Al–Br–Ni 86°)", "Br4": "1 Al at 2.26 Å"}, "shortest_distances_of_other_pairs_Å": {"Ni–Al": 3.33}, "lowest_mixture_of_other_formulas": [{"formula": "AlBr3", "space_group": "C2/m", "share_of_atoms": 0.727, "formation_energy_eV_per_atom": -1.246, "structure_is_by_analogy": true}, {"formula": "NiBr2", "space_group": "R-3m", "share_of_atoms": 0.273, "formation_energy_eV_per_atom": -0.666, "structure_is_from": "the Materials Project"}], "energy_above_that_mixture_meV_per_atom": 10}, "structure": {"cell": {"a": 17.952, "b": 7.837, "c": 12.22, "beta": 131.64}, "sites": [["Ni", "4e", 0, -0.0019, 0.25], ["Al", "8f", 0.0861, 0.2506, 0.5323], ["Br", "8f", 0.0745, 0.2285, 0.1969], ["Br", "8f", 0.0861, 0.2472, 0.7234], ["Br", "8f", 0.1557, 0.0048, 0.5226], ["Br", "8f", 0.1659, 0.4901, 0.5567]], "relaxed_in": "r²SCAN+U+rVV10 (U = 2.4 eV on Ni)", "before_relaxation": {"source": "a calculated one from the Alexandria database", "space_group": "C2/c", "cell": {"a": 19.05, "b": 8.905, "c": 12.338, "beta": 128.73}, "sites": [["Ni", "4e", 0, 0.0154, 0.25], ["Al", "8f", 0.0782, 0.2327, 0.5282], ["Br", "8f", 0.0669, 0.2157, 0.1871], ["Br", "8f", 0.0776, 0.2073, 0.7174], ["Br", "8f", 0.1409, 0.0199, 0.5022], ["Br", "8f", 0.1517, 0.4496, 0.5599]]}}, "notes_on_the_results": {"notes": ["The lowest orders that were compared lie within 1 meV per magnetic atom of each other, so in this method the crystal would order only below about 10 K, if at all, unless other pairs of spins couple more strongly.", "The crystal's relaxation moved far from the starting structure.", "Through its 6 Br, Ni shares edges with 2 Al, and corners with 2 Al. Through its 4 Br, Al shares an edge with 1 Ni, and a corner with 1 Ni.", "The strongest bonds, judged by their lengths, form chains, and the shortest contact between those is Br–Br at 3.77 Å.", "The AlBr₃ in the mixture lies 26 meV per atom below a measured form, which is in space group P2_1/c (COD 1557154).", "The magnetic order is undecided, since the lowest states are too close to rank with confidence.", "Occupations of the d shells' natural orbitals, out of 1 for each spin, with U = 2.4 eV on Ni: Ni, majority 1.00 × 5 and minority 1.00 × 3, 0.20, 0.18.", "The band gap is indirect, from a point near k = (0.19, 0, −0.15) to the zone-boundary point k = (0.5, 0.5, −0.5). The least direct gap lies at the zone-boundary point k = (0.5, 0.5, 0). Here k is in the reciprocal axes of the conventional cell."]}, "run_times": {"relaxation_and_ground_state": ["The learned potential PET-OMat, first guess at the structure, which DFT may not use (22 atoms): 11 s on 4 vCPUs (AMD EPYC).", "r²SCAN+U+rVV10 single point, 19 runs (spin-polarised): from 11 s (22 atoms, 24 k-points, light settings) to 33 s (44 atoms, 18 k-points, light settings) on 16 vCPUs, summing to 5.9 min.", "r²SCAN+U+rVV10 single point (22 atoms, 18 k-points, light settings): 16 s on 4 vCPUs (Intel Xeon).", "r²SCAN+U+rVV10 relaxation, 4 runs (22 atoms, spin-polarised): from 10 s (18 k-points, 2 steps) to 68 s (60 k-points, 2 steps) on 16 vCPUs (Intel Xeon), summing to 2.2 min.", "r²SCAN+U+rVV10 single point with band energies, 3 runs (22 atoms, 60 k-points, spin-polarised): from 39 s (bands at 51 k-points) to 55 s (bands at 47 k-points) on 16 vCPUs, summing to 2.4 min.", "Together these used 2.8 vCPU-hours."]}}